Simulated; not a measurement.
{"formula": "ZnWF6", "space_group": "R-3", "property": "magnetic ordering temperature, exchange couplings and magnons", "method": {"name": "r²SCAN+U (U = 3 eV on W) fit to collinear orders' energies, with a classical Monte Carlo", "program": "The DFT code and UppASD 6.0.2", "known_error": "On oxides and fluorides with a U it was mostly too low, and came within a quarter of the measured ordering temperature for 7 of 9 in our first test but only 1 of 11 in a second, where it gave 0.1 to 2 times the measured one, and it was far too high for a ferromagnetic iodide."}, "notes": ["These values belong to the calculated collinear order, which may well not be the real one, and another order would have others.", "The couplings are from the energies of collinear orders, with the relaxed crystal held. 18 runs were made, in cells of up to 32 atoms. The k-meshes have 24 to 49 points.", "The model leaves out anisotropy, which can hold a collinear order against a small gain.", "The Curie–Weiss temperature is much rougher than an ordering temperature, and can have the wrong sign where couplings compete.", "A coupling's neighbours are the number of such pairs that an atom of its first site has, on average.", "With the same couplings, quantum spins S would have mean-field and Curie–Weiss temperatures (S + 1)/S times as large as these classical ones.", "With a U the couplings and magnons may still be too strong. Classical spins order too low, which can hide that in the temperature.", "The values leave out spin–orbit coupling.", "The remaining notes are on the crystal's structure and ground state.", "The gap in r²SCAN+U may be too narrow, but a U on Mo or W can also open a gap in a crystal that is really a metal.", "The magnetic orders were compared without spin–orbit coupling, which is strong on W, and can change which is lowest.", "r²SCAN+U can choose the wrong magnetic order, or give one to a crystal that really has none."], "caution": "Some of these results are doubtful; see the notes after them.", "structure": {"cell": {"a": 5.075, "c": 14.202}, "sites": [["Zn", "3a", 0, 0, 0], ["W", "3b", 0, 0, 0.5], ["F", "18f", 0.0069, 0.3712, 0.2503]], "relaxed_in": "r²SCAN+U (U = 3 eV on W)", "starting_structure": "a calculated one from the Materials Project"}, "values": {"curie_temperature_K": null, "mean_field_temperature_K": null, "curie_weiss_temperature_K": -1.0, "model_keeps_the_order": false, "magnon_bandwidth_meV": null, "mean_spins_with_what_they_induce_μB": {"W": 2.0}, "chief_couplings": [{"pair": "W–W", "distance_Å": 5.08, "neighbours": 6, "J_meV": -0.09}, {"pair": "W–W", "distance_Å": 5.57, "neighbours": 6, "J_meV": 0.05}, {"pair": "W–W", "distance_Å": 7.53, "neighbours": 6, "J_meV": 0.0}]}, "ground_state": {"method": "r²SCAN+U", "program": "dft", "energy_above_hull_meV_per_atom": 0, "magnetic_order": "ferromagnetic", "kind_of_order_is_decided_in_this_method": false}, "notes_on_the_results": {"notes": ["They are fitted to E = −Σ J e·e over pairs of unit vectors, so a positive J favours parallel spins. There are 6 couplings, out to 9.1 Å, which take in those of longer bonds. Of the couplings, 3 are too small to tell from none, and taken as none. The fit misses the energies by 0.00 meV per spin, where those energies span 0.56 meV per spin. One of the orders lies 0.27 meV per spin below the calculated order.", "All of one atom's couplings add up to: W −0.26 meV.", "Cooled in UppASD, the model ends in a spiral with a period of about 8.7 Å, 0.28 meV per spin below this order. In that state the W–W pairs at 5.08 Å that are parallel in this order have a mean cosine of −0.46, and the W–W pairs at 5.57 Å that are parallel in this order have a mean cosine of +0.16.", "In a classical Monte Carlo (UppASD) the cooled state orders at 0.38 K, against 1.1 K in mean field. Since that state isn't the collinear order that was calculated, neither of its temperatures is given as a value.", "The remaining notes are on the crystal's structure and ground state.", "The magnetic order is undecided, since the lowest states are too close to rank with confidence.", "The gap depends on the order: in r²SCAN+U and on the same k-points, another state, with opposed spins and no net moment, has a gap that is 0.05 eV wider."]}, "run_times": {"this_property": ["r²SCAN+U single point, 2 runs (16 atoms, 49 k-points, spin-polarised): 10 to 13 s each on 4 vCPUs (AMD EPYC).", "r²SCAN+U single point, 16 runs (spin-polarised): from 6 s (16 atoms, 48 k-points) to 19 s (32 atoms, 24 k-points) on 16 vCPUs (AMD EPYC), summing to 3.4 min.", "UppASD, classical Heisenberg Monte Carlo temperature scan with the model's ground state (1 spin and 9 couplings per cell, supercells of some thousands of spins): 33 s on 16 vCPUs (Intel Xeon).", "Together these used 65 vCPU-minutes."]}}